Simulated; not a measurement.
{"formula": "Cs2Pd2RhS4", "space_group": "Fmmm", "property": "Bader charges", "method": {"name": "r²SCAN+rVV10, with Bader's analysis of the density", "program": "our DFT code", "known_error": "In our tests on over 100 crystals, our DFT code's and VASP's mean charges of an element differed by 0.01 e in the median, and by about 0.3 e at most, in perchlorates, where our DFT code's match a calculation with all the electrons."}, "notes": ["A Bader charge is not an oxidation state: in a salt it's usually smaller, and in an alloy it also counts how the atoms share the space.", "Our own script averages the atoms' charges, and gives any maximum of the density on a bond between two like atoms of a non-metal or metalloid to those atoms.", "The remaining notes are on the crystal's structure and ground state.", "r²SCAN+rVV10 can choose the wrong magnetic order, or give one to a crystal that really has none."], "caution": "The crystal's structure or ground state is in some doubt; see the notes after the results.", "values": {"mean_charges_e": {"Cs": 0.81, "Pd": 0.28, "Rh": 0.36, "S": -0.63}, "mean_basin_volumes_Å3": {"Cs": 35.4, "Pd": 18.8, "Rh": 18.9, "S": 26.1}}, "structure": {"cell": {"a": 6.28, "b": 10.417, "c": 14.181}, "sites": [["Cs", "8i", 0, 0, 0.3372], ["Pd", "8e", 0.25, 0.25, 0], ["Rh", "4a", 0, 0, 0], ["S", "16m", 0, 0.1687, 0.1087]], "relaxed_in": "r²SCAN+rVV10", "starting_structure": "a calculated one from the Open Quantum Materials Database"}, "ground_state": {"method": "r²SCAN+rVV10", "program": "our DFT code", "energy_above_hull_meV_per_atom": 32, "magnetic_order": "ferromagnetic", "kind_of_order_is_decided_in_this_method": false}, "notes_on_the_results": {"notes": ["The remaining notes are on the crystal's structure and ground state.", "The magnetic order is undecided, since the lowest states are too close to rank with confidence.", "Calculated moments can open a gap as narrow as this crystal's in one that is really a metal, as r²SCAN's do in TaSe₂, though a real gap may also be wider.", "The ground state leaves out spin–orbit coupling, which is strong on Rh, and can change or remove the moments, and with them the order and any gap."]}, "run_times": {"this_property": ["Our DFT code, r²SCAN+rVV10 single point with Bader charges (9 atoms, 384 k-points, spin-polarised): 43 s on 16 vCPUs (Intel Xeon)."]}}